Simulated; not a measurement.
{"formula": "NbCr2", "space_group": "Fd-3m", "property": "the elastic constants, and the bulk, shear and Young's moduli, in a hybrid", "method": {"name": "small strains in a hybrid, starting from the crystal as relaxed in r²SCANh", "program": "dft", "run_in": "r²SCANh", "in_general": "The crystal is strained slightly along each independent direction, in the hybrid that relaxed it and its own magnetic order. Each cell's atoms are relaxed on a coarse k-mesh, and r²SCAN's change of stress on a fine one corrects for that, except in a magnetic or correlated insulator, or where a strain nearly closes r²SCAN's gap. The moduli are Hill's means at 0 K. The DFT code relaxes the crystal and each strained cell's atoms, and gives the stresses. Our own scripts combine them and fit the constants."}, "caution": "Some of these results are doubtful; see the notes after them.", "structure": {"origin_choice": 2, "cell": {"a": 6.89}, "sites": [["Nb", "8a", 0.125, 0.125, 0.125], ["Cr", "16d", 0.5, 0.5, 0.5]], "relaxed_in": "r²SCANh", "starting_structure": "a measured one from the Crystallography Open Database"}, "values": {"bulk_modulus_in_GPa": null, "shear_modulus_in_GPa": null, "Young's_modulus_in_GPa": null}, "notes_on_the_results": {"notes": ["There are no reliable elastic constants in r²SCANh. A strained cell lies 41.5 meV per atom lower than it would if its stress were linear in the strain, so the stresses give no reliable elastic constants. That can happen where a strain lets an open shell's orbitals or spins settle into another state, or where the crystal is near an instability.", "A linear fit to the stresses all the same gives, in GPa, C₁₁ = 249, C₁₂ = 44.2, C₄₄ = −36.5 (atoms relaxed under strains of about 2%). By those the crystal would be mechanically unstable. These numbers may be far off, and don't count as results."]}, "run_times": {"this_calculation": ["r²SCAN relaxation in a fixed cell for the elastic constants, 6 runs (6 atoms, 14×14×14 k-mesh, spin-polarised): from 15 s (1 step) to 2.2 min (3 steps) on 16 vCPUs (AMD EPYC), summing to 6.3 min.", "r²SCANh relaxation in a fixed cell for the elastic constants, 4 runs (6 atoms, 5×5×5 k-mesh, spin-polarised): from 24 s (1 step) to 7.3 min (3 steps) on 16 vCPUs (AMD EPYC), summing to 12 min.", "r²SCAN single point for the elastic constants, 10 runs (6 atoms): from 2 s (5×5×5 k-mesh) to 45 s (6×6×6 k-mesh, spin-polarised) on 4 vCPUs (Intel Xeon), summing to 4.7 min.", "r²SCAN single point for the elastic constants, 4 runs (6 atoms, 14×14×14 k-mesh, spin-polarised): 50 s to 2.0 min each on 16 vCPUs (AMD EPYC), summing to 5.1 min.", "r²SCANh single point for the elastic constants, 2 runs (6 atoms, 6×6×6 k-mesh, spin-polarised): 3.1 to 12 min each on 16 vCPUs (AMD EPYC).", "Together these used 10 vCPU-hours."]}}